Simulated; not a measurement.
{"formula": "BaHo2S4", "space_group": "Pnma", "property": "electric field gradients and quadrupole couplings", "method": {"name": "r²SCAN+rVV10", "program": "our DFT code", "known_error": "In our tests on 74 crystals, 83 quadrupole couplings of various elements lay typically 10% from the measured ones, and within 25% four times in five, though small ones can be far off."}, "notes": ["The gradients are for atoms at rest. Vzz is the tensor's principal value of largest size. A coupling is the size of eQVzz/h, for the isotope's tabulated quadrupole moment Q (Stone, IAEA, INDC(NDS)-0833, 2021). A site's number counts its element's sites in the structure's order.", "Any hyperfine field from the 4f moments of Ho is left out.", "The remaining notes are on the crystal's structure and ground state.", "Ho is calculated as trivalent, with its 4f electrons held in the core, so their moment and levels are left out. Its PAW file is pslibrary's, regenerated with an added f projector that was set by agreement with VASP.", "The gap in r²SCAN+rVV10 is usually too narrow, but the 4f levels that are left out, above all Pr's and Tb's, can really lie inside a wide gap, and make the real one narrower still."], "structure": {"cell": {"a": 12.178, "b": 4.003, "c": 14.414}, "sites": [["Ba", "4c", 0.2423, 0.25, 0.1622], ["Ho", "4c", 0.0673, 0.25, 0.3918], ["Ho", "4c", 0.0787, 0.25, 0.8985], ["S", "4c", 0.0815, 0.25, 0.5771], ["S", "4c", 0.2925, 0.25, 0.8378], ["S", "4c", 0.3756, 0.25, 0.5232], ["S", "4c", 0.4778, 0.25, 0.2829]], "relaxed_in": "r²SCAN+rVV10", "starting_structure": "a calculated one from the Materials Project"}, "values": {"sites": {"Ba": {"Vzz_1e21_V_per_m2": 4.08, "asymmetry": 0.72, "isotope": "137Ba", "quadrupole_coupling_size_MHz": 23.3, "highest_NQR_line_MHz": 12.6}, "Ho1": {"Vzz_1e21_V_per_m2": null}, "Ho2": {"Vzz_1e21_V_per_m2": null}, "S1": {"Vzz_1e21_V_per_m2": -1.49, "asymmetry": 0.77, "Vzz_axis": "at 15° to its shortest bond (to Ho)", "isotope": "33S", "quadrupole_coupling_size_MHz": 2.5, "highest_NQR_line_MHz": 1.37}, "S2": {"Vzz_1e21_V_per_m2": -0.98, "asymmetry": 0.04, "Vzz_axis": "towards a neighbouring Ho", "isotope": "33S", "quadrupole_coupling_size_MHz": 1.64, "highest_NQR_line_MHz": 0.822}, "S3": {"Vzz_1e21_V_per_m2": -1.23, "asymmetry": 0.05, "Vzz_axis": "towards a neighbouring Ho", "isotope": "33S", "quadrupole_coupling_size_MHz": 2.06, "highest_NQR_line_MHz": 1.03}, "S4": {"Vzz_1e21_V_per_m2": -1.62, "asymmetry": 0.34, "Vzz_axis": "along b", "isotope": "33S", "quadrupole_coupling_size_MHz": 2.71, "highest_NQR_line_MHz": 1.38}}}, "ground_state": {"method": "r²SCAN+rVV10", "program": "our DFT code", "energy_above_hull_meV_per_atom": 0, "magnetic_order_without_4f_moments": "none"}, "notes_on_the_results": {"notes": ["In 10²¹ V/m², Vzz comes out as +5.95 (asymmetry 0.53) at Ho1 and −2.19 (asymmetry 0.45) at Ho2. That isn't given as a value, since the 4f electrons are frozen as a round shell, which leaves out their own gradient.", "By Löwdin's projections, S1's p orbital along the axis of Vzz holds 1.62 electrons, and the two across it 1.59 each on average; S3's p orbital along the axis of Vzz holds 1.62 electrons, and the two across it 1.59 each on average; S4's p orbital along the axis of Vzz holds 1.63 electrons, and the two across it 1.59 each on average. These counts move charge from anions to cations, so they compare only between sites with like neighbours, and to about 0.03 electron. In our tests an imbalance of under 0.2 electron followed the gradient poorly."]}, "run_times": {"this_property": ["Our DFT code, r²SCAN+rVV10 single point with electric field gradients (28 atoms, 81 k-points): 16 s on 16 vCPUs (AMD EPYC).", "Our DFT code, r²SCAN+rVV10 single point (28 atoms, 81 k-points): 37 s on 16 vCPUs (AMD EPYC).", "Together these used 14 vCPU-minutes."]}}